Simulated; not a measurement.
{"title": "A matched pair for the selective deposition of TaN: TaCl₅, with aniline as the inhibitor, on W(110) and on Si₃N₄", "precursor": "TaCl₅ [tantalum pentachloride]", "inhibitor": "aniline", "co-reactant": "NH₃ [ammonia]", "series": ["Selective deposition: each precursor, after aniline, on two surfaces. The first is bare W(110), and the second is amorphous Si₃N₄ with 4.3 NH₂ and 4.3 NH per nm²"], "method": "Plane-wave PAW DFT, on periodic slabs. Learned potentials quenched any glass and proposed the poses and paths, and r²SCAN+rVV10 refined the lowest, so it gives the structures, bond lengths and charges. The other functionals' energies are single points on those structures, with hybrids only where the slab has a gap. A lower pose or path may exist, and only a few sorts of first reaction were searched. On a layer those were up to three sorts at what is left of the surface, and one attack on the inhibitor.", "known_errors": "Such calculations failed our test of whether they predict a measured selectivity. A kinetic rule, which we fixed beforehand, turned their energies into a call of growth on one surface, on the other, or with no selectivity. It was right for 22 of 50 published cases (44%), where always saying “no selectivity” is right for 25. Of the 25 selective cases it got 6 and had 3 backwards, and it called 9 of the other 25 selective. Where all the functionals agreed it was right for 19 of 38. On 24 further cases it got 11, as does that same guess. This tests the slabs, the energies and that rule together, and says nothing of any one energy's accuracy. The simpler comparisons of rates that are given here weren't tested themselves, and neither they nor the methods' agreement should be read as a forecast of whether or where a film grows. Each surface is one small, ideal patch, which is taken to stay as it is. A rate is that of the most reactive site that was found, however scarce, so a face with few such sites can seem as reactive as one with many. Steps, grain boundaries, dirt, later reactions, the precursor's decomposition in the gas and the growth of nuclei are left out, so a ratio of first steps' rates isn't a film's selectivity. This method's transition states missed our check against measurements: r²SCAN+rVV10 put 18 of 19, mostly of small molecules on silicon and metals, lower against the gas than experiments do, and was off by 0.38 eV on average (76% of their mean size, or 3.7 decades in a rate at 250 °C), and rev-vdW-DF2 by 0.30 eV (59%). A second check judged r²SCAN+rVV10's mean errors by pass marks that we fixed beforehand. Its measurements are mostly of small molecules, and its desorptions mostly of weakly bound ones, near 200 K. The 55 free-energy barriers to desorption from metals were 22% off, mostly too high, which passes, but is no better than guessing one value for all (rev-vdW-DF2 was 30% off, mostly too low, and misses). Without Au and Ag r²SCAN+rVV10's error is 32%, which would miss. The 31 on bare oxides and graphite were 18% off, which passes (rev-vdW-DF2 was 29% off, and misses). The 20 prefactors of desorption were 1.5 decades off, mostly too high, which only just passes, but is no better than guessing one value for all. The 16 free-energy barriers to a first reaction on metals were 26% off, mostly too low, which misses (rev-vdW-DF2 was 26% off, mostly too low, and misses). The 14 free-energy barriers to a layer's decomposition on metals were 51% off, mostly too high, which misses, and is no better than guessing one value for all (rev-vdW-DF2 was 50% off, and misses). The worst was four times too high, in a perfect layer that left its fragments no free site, and 3 more layers gave no value. The 10 chances that a precursor reacts at a collision were 4.2 decades off, too high in 8, which misses, and is no better than guessing one value for all (rev-vdW-DF2 was 4.0 decades off, too high in 8, and misses). About half of those references are our estimates from the dose that saturates a face, whereas the calculation is for its best site. The 12 chances that H₂ or CH₄ reacts at a collision with a metal were 1.6 decades off, too high in 12, which passes (rev-vdW-DF2 was 1.0 decades off, too high in 10, and passes). The 43 full layers' densities were 27% off, which misses. On metals the outcome was right for 42 of 43 molecules that react on heating, and 18 of 27 that leave whole, which misses. Another 5 of its slowest cases hadn't ended. No rate was checked for a precursor of Mo, Ru or Hf, on a native oxide, or for any precursor on a layer. The Si₃N₄ slab isn't in its lowest form. The values here count from the slab as it was prepared, unless they say otherwise.", "definitions": "Energies are electronic ones, in eV, with no zero-point term. A binding energy, a top and a reaction energy count from the surface and the molecule apart, and are negative where they lie lower. A reaction's top is its highest saddle, or what stands in for one, and its products may lie higher still. Its barrier is that top above the whole molecule's bound state, as it's given. No barrier was searched between that state and the gas or a path's start, so the desorption barrier is taken as the binding's size. A reaction's values are those of the site where its path was followed, and its product may lie lower at another. A table of the fastest reaction's rates takes each method's own fastest at each temperature. But on a layer each reaction's way in from the gas was followed too, and gives the top where it's the harder step. A layer's loss counts from the intact layer, with any co-reactant apart. It's that of one of the better-held molecules, so a weaker one may go sooner, and the last ones later. A method that has no value for it is given r²SCAN+rVV10's in the fates. Those and the uptakes are a freshly dosed layer's, before any co-reactant. A star marks what is bound to the surface, and ·H a molecule or ligand that has taken up a hydrogen.", "rates": {"about": "Rates are by transition-state theory, from each named method's energies on r²SCAN+rVV10's structures, with a value for each temperature. The spread is the range of the methods' logarithms. rev-vdW-DF2 and optB88-vdW are close kin, so their agreement shows little. Gases are ideal, with their translation, rigid rotation, symmetry number and spin. Calculated vibrations are r²SCAN+rVV10's harmonic ones, of the whole molecule and of the surface's light atoms that it engages. A small imaginary one counts as real, and any under 50 cm⁻¹ is raised to that. Vibrations from the clean face are r²SCAN+rVV10's harmonic ones for the same sort of state without the inhibitor, so they leave out any entropy that crowding takes. Estimated vibrations come from a rule of ours, which turns a gas's rigid motions into soft vibrations and is fitted to calculated ones, so their prefactors are only typical ones. On 919 calculated states, most of them outside that fit, it misses the free energy's thermal part by 12% on average (about 13-fold in a rate at 280 °C), and by far more with bulky ligands, so it's shifted to match a like calculated state where there is one. Every site is taken to cover 0.2 nm², to match the calculated one, to ignore its neighbours and to trap each molecule that strikes it while it's empty. Desorption follows from that by detailed balance. “At once” marks a constant over kT/h, about 10¹³ s⁻¹, where this theory fails and no spread is given. A reaction's rate is how fast an unreacted site is converted for good, if that were its only reaction. A product can fall back until its by-product leaves, or until a further step uses it up, which is assumed to take a second. Only the time that a site spends unreacted is counted, so a rate can exceed that step's. A reaction with no barrier, whose product lies below the bound molecule, is taken straight from the gas, with no wait as that molecule, so its rate is an upper limit. A layer's group that leaves as a molecule counts as lost only once it's in the gas. An H atom that splits off an arriving molecule on a metal is assumed not to return. The rate includes the wait for a molecule, so it can't exceed the collisions, and methods that all reach that limit may still differ on the barrier. Tunnelling, other conformers and a weakly bound molecule's free gliding are left out, so the spread isn't the whole error. These are single steps on an ideal face, and not rates of growth.", "celsius": [250, 400, 550], "pressures_Pa": {"precursor": 10, "inhibitor": 100, "co-reactant": 100}}, "surfaces": {"W(110)": {"is": "bare W(110)", "work_function_eV": {"r²SCAN+rVV10": 4.99}}, "Si₃N₄": {"is": "amorphous Si₃N₄ with 4.3 NH₂ and 4.3 NH per nm²", "note": "This is one patch of 1.2 nm² of one glass, whose sites differ from each other and from other patches'. Its top has tetrahedra that share an edge, which may be unusually reactive.", "slab's_band_edges_from_the_vacuum_eV": {"r²SCAN+rVV10": {"highest_filled": -4.53, "lowest_empty": -0.76}, "HSE06-D3(BJ)": {"highest_filled": -5.15, "lowest_empty": -0.75}}}}, "precursor_on_the_clean_surfaces": {"W(110)": {"cell": "1.13 nm², 64 atoms before the gas, 3×3 k-points and 510 eV", "whole_molecule": {"held_by": "4 bonds between its Ta and the face's W and 6 bonds between its Cl and the face's W", "shortest_distances_Å": {"its Ta to the face's W": 2.77, "its Cl to the face's W": 2.46}, "its_most_stretched_bond": "Ta–Cl, by 11%", "bader_charge_of_the_bound_molecule_e": -1.32, "binding_energy_eV": {"r²SCAN+rVV10": -4.57, "rev-vdW-DF2": -4.07, "optB88-vdW": -3.92, "spread": "0.65 eV (14%)"}, "vibrations": "calculated", "desorption": {"log10_prefactor_per_second_at_400_C": 17.3, "log10_rate_constant_per_second": {"r²SCAN+rVV10": [-25.4, -15.8, -9.8], "rev-vdW-DF2": [-20.6, -12.1, -6.8], "optB88-vdW": [-19.2, -11.0, -5.9], "spread": [6.2, 4.8, 3.9]}}}, "fastest_reaction_by_r²SCAN+rVV10_at_400_C": {"equation": "TaCl₅ → TaCl₄* + Cl* (one of its paths)", "doubts": ["Some of these results are doubtful; see the notes after them."], "sort": "a reaction in which its Ta–Cl bond parts", "bader_charge_of_the_gas's_atoms_at_its_end_e": -1.48, "vibrations": "calculated", "notes_on_the_results": {"doubts": ["No barrier was found on the path to its product, so its rate is an upper limit.", "Its reaction energy is that of a lower form of the product, to which no way was calculated."]}}, "other_reactions": [{"equation": "TaCl₅ → TaCl₄* + Cl* (one of its paths)", "doubts": ["Some of these results are doubtful; see the notes after them."], "r²SCAN+rVV10": {"top_eV": -4.5}, "notes_on_the_results": {"doubts": ["At 400 °C its product mostly falls back.", "Another proposed path, which might be lower, came to nothing in DFT."]}}]}, "Si₃N₄": {"cell": "1.16 nm², 105 atoms before the gas, 1×1 k-points and 510 eV", "doubts": ["Some of these results are doubtful; see the notes after them."], "whole_molecule": {"held_by": "1 bond between its Ta and the face's N and 4 hydrogen bonds between its Cl and the face's H", "shortest_distances_Å": {"its Ta to the face's N": 2.02, "its Cl to the face's H": 2.18}, "its_most_stretched_bond": "Ta–Cl, by 8%", "bader_charge_of_the_bound_molecule_e": -0.36, "binding_energy_eV": {"r²SCAN+rVV10": -1.99, "rev-vdW-DF2": -1.79, "optB88-vdW": -1.99, "HSE06-D3(BJ)": -2.29, "ωB97M-V": -2.1, "spread": "0.50 eV (25%)"}, "vibrations": "calculated", "desorption": {"log10_prefactor_per_second_at_400_C": 18.2, "log10_rate_constant_per_second": {"r²SCAN+rVV10": [0.0, 4.1, 6.7], "rev-vdW-DF2": [2.0, 5.6, 7.9], "optB88-vdW": [0.0, 4.1, 6.7], "HSE06-D3(BJ)": [-2.8, 1.9, 4.9], "ωB97M-V": [-0.9, 3.4, 6.0], "spread": [4.8, 3.7, 3.0]}}}, "fastest_reaction_by_r²SCAN+rVV10_at_400_C": {"equation": "N–H* + TaCl₅ → N–TaCl₄* + HCl", "sort": "exchange of its Cl with the face's N–H", "lengths_at_its_top_Å": {"N–H, parting": 1.38, "Ta–Cl, parting": 2.4, "Ta–N, forming": 2.16}, "barrier_eV": {"r²SCAN+rVV10": 0.95, "rev-vdW-DF2": 0.89, "optB88-vdW": 0.97, "HSE06-D3(BJ)": 1.04, "ωB97M-V": 1.08, "spread": "0.19 eV (20%)"}, "top_eV": {"r²SCAN+rVV10": -1.05, "rev-vdW-DF2": -0.9, "optB88-vdW": -1.03, "HSE06-D3(BJ)": -1.25, "ωB97M-V": -1.01, "spread": "0.35 eV (33%)"}, "reaction_energy_with_the_by_product_in_the_gas_eV": {"r²SCAN+rVV10": -0.7, "rev-vdW-DF2": -0.61, "optB88-vdW": -0.73, "HSE06-D3(BJ)": -1.05, "ωB97M-V": -0.97, "spread": "0.44 eV (63%)"}, "desorption_barrier_of_the_by_product_eV": {"r²SCAN+rVV10": 0.77, "rev-vdW-DF2": 0.78, "optB88-vdW": 0.81, "HSE06-D3(BJ)": 0.75, "ωB97M-V": 0.48, "spread": "0.33 eV (43%)"}, "vibrations": "calculated", "log10_prefactor_per_second_at_400_C": 12.9, "notes_on_the_results": {"doubts": ["At its path's end the HCl has given its proton to another atom, so its desorption energy includes its forming again."]}}, "notes_on_the_results": {"doubts": ["One of the face's protons moved to, or well towards, another atom under the bound molecule. The binding includes that, and no barrier to it was searched for."]}}}, "inhibitor_on_the_clean_surfaces": {"W(110)": {"cell": "1.13 nm², 64 atoms before the gas, 3×3 k-points and 510 eV", "whole_molecule": {"held_by": "10 bonds between its C and the face's W and 1 bond between its N and the face's W", "shortest_distances_Å": {"its C to the face's W": 2.19, "its N to the face's W": 2.28}, "its_most_stretched_bond": "C–C, by 6%", "bader_charge_of_the_bound_molecule_e": -1.12, "binding_energy_eV": {"r²SCAN+rVV10": -3.68, "rev-vdW-DF2": -3.2, "optB88-vdW": -2.91, "spread": "0.77 eV (21%)"}, "vibrations": "calculated", "desorption": {"log10_prefactor_per_second_at_400_C": 19.1, "log10_rate_constant_per_second": {"r²SCAN+rVV10": [-16.1, -8.2, -3.3], "rev-vdW-DF2": [-11.5, -4.6, -0.3], "optB88-vdW": [-8.7, -2.4, 1.5], "spread": [7.4, 5.8, 4.8]}}}, "fastest_reaction_by_r²SCAN+rVV10_at_400_C": {"equation": "aniline → NHPh* + H*, by N–H scission", "doubts": ["Some of these results are doubtful; see the notes after them."], "sort": "scission of its N–H bond", "lengths_at_its_top_Å": {"N–H, parting": 1.38}, "bader_charge_of_the_gas's_atoms_at_its_end_e": -1.82, "barrier_eV": {"r²SCAN+rVV10": 0.92, "rev-vdW-DF2": 0.89, "optB88-vdW": 0.91, "spread": "0.03 eV (3%)"}, "top_eV": {"r²SCAN+rVV10": -2.77, "rev-vdW-DF2": -2.31, "optB88-vdW": -2.0, "spread": "0.77 eV (28%)"}, "vibrations": "calculated", "log10_prefactor_per_second_at_400_C": 13.6, "notes_on_the_results": {"doubts": ["By r²SCAN+rVV10 at 400 °C its H could return within a second, so its rate holds only if that H is carried off.", "Its reaction energy is that of a lower form of the product, to which no way was calculated."]}}, "log10_rate_of_the_fastest_reaction_per_site_per_second": {"r²SCAN+rVV10": [5.3, 5.3, 5.3], "rev-vdW-DF2": [5.3, 5.3, 5.3], "optB88-vdW": [5.3, 5.3, 5.3], "spread": [0.0, 0.0, 0.0]}, "other_reactions": [{"equation": "aniline → C₆H₆N* + H*, by C–H scission", "r²SCAN+rVV10": {"top_eV": -2.75}}]}, "Si₃N₄": {"cell": "1.16 nm², 105 atoms before the gas, 1×1 k-points and 510 eV", "whole_molecule": {"held_by": "1 hydrogen bond between its H and the face's N", "shortest_distances_Å": {"its H to the face's N": 2.11}, "bader_charge_of_the_bound_molecule_e": -0.02, "binding_energy_eV": {"r²SCAN+rVV10": -0.89, "rev-vdW-DF2": -0.82, "optB88-vdW": -0.97, "HSE06-D3(BJ)": -0.98, "ωB97M-V": -0.91, "spread": "0.16 eV (18%)"}, "vibrations": "calculated", "desorption": {"log10_prefactor_per_second_at_400_C": 16.9, "log10_rate_constant_per_second": {"r²SCAN+rVV10": [9.6, 11.3, 12.3], "rev-vdW-DF2": [10.3, 11.8, 12.7], "optB88-vdW": [8.8, 10.6, 11.7], "HSE06-D3(BJ)": [8.8, 10.6, 11.7], "ωB97M-V": [9.4, 11.1, 12.2], "spread": [1.5, 1.2, 1.0]}}}, "fastest_reaction_by_r²SCAN+rVV10_at_400_C": {"equation": "NH₂* + aniline → NHPh* + NH₃", "sort": "condensation of its N–H with the face's N–H group", "lengths_at_its_top_Å": {"N–H, parting": 1.7, "H–N, forming": 1.06, "Si–N, forming": 2.51}, "barrier_eV": {"r²SCAN+rVV10": 1.85, "rev-vdW-DF2": 1.72, "optB88-vdW": 1.77, "HSE06-D3(BJ)": 1.83, "ωB97M-V": 1.95, "spread": "0.23 eV (12%)"}, "top_eV": {"r²SCAN+rVV10": 0.96, "rev-vdW-DF2": 0.9, "optB88-vdW": 0.8, "HSE06-D3(BJ)": 0.85, "ωB97M-V": 1.05, "spread": "0.25 eV (26%)"}, "reaction_energy_with_the_by_product_in_the_gas_eV": {"r²SCAN+rVV10": -0.27, "rev-vdW-DF2": -0.25, "optB88-vdW": -0.33, "HSE06-D3(BJ)": -0.35, "ωB97M-V": -0.32, "spread": "0.10 eV (37%)"}, "desorption_barrier_of_the_by_product_eV": {"r²SCAN+rVV10": 0.51, "rev-vdW-DF2": 0.48, "optB88-vdW": 0.54, "HSE06-D3(BJ)": 0.51, "ωB97M-V": 0.5, "spread": "0.06 eV (12%)"}, "vibrations": "calculated and estimated", "log10_prefactor_per_second_at_400_C": 11.5}, "log10_rate_of_the_fastest_reaction_per_site_per_second": {"r²SCAN+rVV10": [-6.9, -7.8, -6.4], "rev-vdW-DF2": [-7.6, -7.4, -6.1], "optB88-vdW": [-6.1, -6.6, -5.4], "HSE06-D3(BJ)": [-6.0, -7.0, -5.8], "ωB97M-V": [-7.6, -7.8, -7.0], "spread": [1.6, 1.2, 1.6]}, "other_reactions": [{"equation": "aniline → NHPh* + H*, by N–H scission, opening one of the face's Si–N bonds", "r²SCAN+rVV10": {"top_eV": 0.69}, "notes_on_the_results": {"doubts": ["At 400 °C its product mostly falls back."]}}]}}, "inhibitor_layers": {"W(110)": {"form": "a layer of C₆H₆N from aniline, held by N–W and C–W bonds (aniline → C₆H₆N* + ½ H₂)", "molecules_in_the_cell": 4, "molecules_per_nm2": 2.7, "height_Å": 3.5, "bonds_to_the_face": {"N–W": {"for_each_molecule": 2.0, "mean_Å": 2.21}, "C–W": {"for_each_molecule": 6.0, "mean_Å": 2.4}}, "share_of_the_face_hidden_from_above": 0.9, "widest_opening_from_above_Å": 1.9, "widest_opening_with_one_missing_Å": 4.2, "energy_of_adding_the_first_eV": {"r²SCAN+rVV10": -3.16, "rev-vdW-DF2": -2.84, "optB88-vdW": -2.62, "spread": "0.54 eV (17%)"}, "loss_by_NH₃": {"equation": "C₆H₆N* + NH₃ → aniline + NH₂*", "doubts": ["Some of these results are doubtful; see the notes after them."], "note": "In r²SCAN+rVV10 its top is crossed far faster than this, and the rate is set by the escape of what leaves.", "vibrations": "calculated", "notes_on_the_results": {"doubts": ["This is of NH₃'s binding. The face has rearranged under the bound molecule, in that 1 of its W–C bonds parted. The binding includes that, and no barrier to it was searched for.", "The layer is crowded, in that its weakest molecule gains 1.6 eV less than a lone one in r²SCAN+rVV10. Any one molecule's loss can relieve that, so a fast loss may only thin the layer."]}}}, "Si₃N₄": {"no_layer": "No layer was built, since by r²SCAN+rVV10 the whole molecule leaves within a second even at 100 °C, and no reaction that was found would leave a lasting product within an hour at 1 kPa and up to 400 °C."}}, "precursor_on_a_full_layer": {"W(110)": {"cell": "1.48 nm², with 136 atoms in the slab and its layer, 2×2 k-points and a cutoff of 510 eV", "whole_molecule": {"held_by": "bonding of its Ta to an inhibitor's C and hydrogen bonding of its Cl to an inhibitor's H", "shortest_distances_Å": {"its Cl to an inhibitor's H": 2.25, "its Ta to an inhibitor's C": 2.38}, "height_of_its_Ta_above_the_undisturbed_layer's_highest_heavy_atom_Å": -0.1, "bader_charge_of_the_bound_molecule_e": -0.38, "binding_energy_eV": {"r²SCAN+rVV10": -1.31, "rev-vdW-DF2": -1.05, "optB88-vdW": -1.23, "spread": "0.26 eV (20%)"}, "vibrations": "estimated", "desorption": {"log10_prefactor_per_second_at_400_C": 17.8, "log10_rate_constant_per_second": {"r²SCAN+rVV10": [6.5, 9.1, 10.6], "rev-vdW-DF2": [9.0, 11.0, 12.2], "optB88-vdW": [7.3, 9.6, 11.1], "spread": [2.5, 1.9, 1.6]}}}, "fastest_reaction_by_r²SCAN+rVV10_at_400_C": {"equation": "[C₆H₆N]* + TaCl₅ → Cl* + [C₆H₆N]TaCl₄*, where the inhibitor's group is in square brackets", "doubts": ["Some of these results are doubtful; see the notes after them."], "sort": "an attack at the N that anchors the inhibitor, with a ligand going to the face's W", "lengths_at_its_top_Å": {"Ta–Cl, parting": 2.96, "Ta–N, forming": 3.61}, "barrier_eV": {"r²SCAN+rVV10": 0.2, "rev-vdW-DF2": 0.19, "optB88-vdW": 0.27, "spread": "0.08 eV (40%)"}, "top_eV": {"r²SCAN+rVV10": -1.11, "rev-vdW-DF2": -0.86, "optB88-vdW": -0.97, "spread": "0.25 eV (23%)"}, "reaction_energy_eV": {"r²SCAN+rVV10": -1.45, "rev-vdW-DF2": -1.11, "optB88-vdW": -1.18, "spread": "0.34 eV (23%)"}, "vibrations": "estimated", "log10_prefactor_per_second_at_400_C": 13.2, "notes_on_the_results": {"doubts": ["By r²SCAN+rVV10 at 400 °C its product mostly falls back, so its rate rests on the assumed further step, and would be higher if that is quicker.", "Its saddle wasn't followed down to the reactants and the products."]}}, "log10_rate_of_the_fastest_reaction_per_site_per_second": {"r²SCAN+rVV10": [-1.1, -4.0, -5.8], "rev-vdW-DF2": [-4.4, -6.6, -7.9], "optB88-vdW": [-3.2, -5.6, -7.1], "spread": [3.3, 2.6, 2.1]}, "other_reactions": [{"doubts": ["Some of these results are doubtful; see the notes after them."], "r²SCAN+rVV10": {"top_eV": -0.22, "reaction_energy_eV": -1.03}, "notes_on_the_results": {"doubts": ["Its top is a constrained structure, and no saddle.", "At 400 °C its product mostly falls back.", "Its top is a structure with the precursor's bonds to the surface held as at the start of the learned potential's path, which was the highest point on its way in. That top, and so the barrier, are those of getting in between the inhibitors, and not of the change in bonds.", "The search moved inhibitors by up to 2.7 Å across the face, and the energies include that. No barrier to those moves was calculated, so the layer may block more than this shows.", "Other bonds changed too, or an inhibitor was pushed up, and the energies include that."]}}, {"equation": "TaCl₅ → TaCl₄* + Cl*", "doubts": ["Some of these results are doubtful; see the notes after them."], "r²SCAN+rVV10": {"top_eV": -1.23, "reaction_energy_eV": -1.36}, "notes_on_the_results": {"doubts": ["At 400 °C its product mostly falls back.", "Its saddle wasn't followed down to the reactants and the products."]}}]}}, "precursor_on_a_layer_with_one_molecule_missing": {"W(110)": {"cell": "1.48 nm², with 123 atoms in the slab and its layer, 2×2 k-points and a cutoff of 510 eV", "not_searched": ["No further reaction was searched, since in the learned potential the precursor reacts freely with the face itself."], "whole_molecule": {"held_by": "bonding of its Ta to the face's W, bonding of its Cl to the face's W and hydrogen bonding of its Cl to an inhibitor's H", "shortest_distances_Å": {"its Cl to the face's W": 2.51, "its Ta to the face's W": 2.72}, "height_of_its_Ta_above_the_undisturbed_layer's_highest_heavy_atom_Å": 0.1, "bader_charge_of_the_bound_molecule_e": -1.49, "binding_energy_eV": {"r²SCAN+rVV10": -3.8, "rev-vdW-DF2": -3.35, "optB88-vdW": -3.29, "spread": "0.51 eV (13%)"}, "vibrations": "estimated", "desorption": {"log10_prefactor_per_second_at_400_C": 17.8, "log10_rate_constant_per_second": {"r²SCAN+rVV10": [-17.4, -9.6, -4.6], "rev-vdW-DF2": [-13.1, -6.2, -1.8], "optB88-vdW": [-12.5, -5.7, -1.4], "spread": [4.9, 3.9, 3.2]}}}, "fastest_reaction_by_r²SCAN+rVV10_at_400_C": {"equation": "TaCl₅ → TaCl₄* + Cl*", "doubts": ["Some of these results are doubtful; see the notes after them."], "sort": "a reaction in which its Ta–Cl bond parts", "lengths_at_its_top_Å": {"Ta–Cl, parting": 2.72}, "barrier_eV": {"r²SCAN+rVV10": 0.52, "rev-vdW-DF2": 0.57, "optB88-vdW": 0.6, "spread": "0.08 eV (15%)"}, "top_eV": {"r²SCAN+rVV10": -3.28, "rev-vdW-DF2": -2.78, "optB88-vdW": -2.69, "spread": "0.59 eV (18%)"}, "reaction_energy_eV": {"r²SCAN+rVV10": -3.39, "rev-vdW-DF2": -2.8, "optB88-vdW": -2.66, "spread": "0.73 eV (22%)"}, "vibrations": "from the clean face and estimated", "log10_prefactor_per_second_at_400_C": 13.2, "notes_on_the_results": {"doubts": ["By r²SCAN+rVV10 at 400 °C its product mostly falls back, so its rate rests on the assumed further step, and would be higher if that is quicker, as when its parts move apart on the metal or one of them desorbs."]}}, "log10_rate_of_the_fastest_reaction_per_site_per_second": {"r²SCAN+rVV10": [-4.0, -3.1, -2.5], "rev-vdW-DF2": [-5.3, -4.1, -3.4], "optB88-vdW": [-6.0, -4.7, -3.8], "spread": [2.0, 1.6, 1.3]}}}, "comparison": {"about": "These are calculated steps on ideal slabs, and no forecast of whether or where a film grows, even where the methods agree. A rule that we built on such steps called 22 of 50 published cases of selective deposition rightly (44%), where always saying “no selectivity” gets 25. What follows comes from the same states as the rates above. The precursor's uptake is how often an empty site gains it for at least a second. Where the bound molecule stays that long, every collision is assumed to count, less any that a calculated saddle before that state turns back. Otherwise it's the collisions times the chance of its likeliest reaction that leaves its central atom there. It has a range where a product can fall back or carry that atom off, or where the whole molecule, if it ignored its neighbours, would fill most sites but leaves within a second, as the further step that uses that state up takes a second or no time. Where r²SCAN+rVV10 has a by-product leave within that second, its calculated exit is the further step, and gives no range. By our own criterion the inhibitor stays where a lone molecule takes the layer's form within 100 s at 100 Pa, and then can't return to the gas within a second. A form that loses an H to a metal, or an acidic one to a bare metallic nitride's N or a metal's adsorbed O (whose hop to the metal is assumed), stays instead unless it's over 0.2 eV uphill in free energy, with that H adsorbed or gone as H₂ at 0.1 Pa, and always where we lack the H's energy. The layer is then taken to be complete, unless heat removes one of its molecules, or takes one over the top of a scission on a metal (other than a β hydrogen's), within a second, which may only thin it, and the precursor then has no rate. Nor has it where a form that wouldn't last crosses such a top, or loses one of two fragments other than H, sooner than it returns to the gas. Otherwise, where no form stays the surface is taken to be clean, though a few molecules may still break there, and where only another form does, whose layer wasn't calculated, the precursor has no rate. A layer is full by our own cut-off on what a further molecule gains, and a missing molecule's site is as it was before the inhibitor came. Further bonds, cross-links and reactions of a molecule's leftover ligands are left out, and only a few sorts of loss were searched. A form that has given off a by-product is assumed not to return, though on a hydroxylated oxide it might, by taking a neighbouring OH's proton.", "the_inhibitor's_fate": {"W(110)": {"note": "These leave out its decomposition, which has no calculated rate.", "r²SCAN+rVV10": ["stays unless it decomposes", "stays unless it decomposes", "stays unless it decomposes"], "rev-vdW-DF2": ["stays unless it decomposes", "stays unless it decomposes", "stays unless it decomposes"], "optB88-vdW": ["stays unless it decomposes", "stays unless it decomposes", "stays unless it decomposes"]}, "Si₃N₄": {"r²SCAN+rVV10": ["reacts too slowly to stay", "reacts too slowly to stay", "reacts too slowly to stay"], "rev-vdW-DF2": ["reacts too slowly to stay", "reacts too slowly to stay", "reacts too slowly to stay"], "optB88-vdW": ["reacts too slowly to stay", "reacts too slowly to stay", "reacts too slowly to stay"], "HSE06-D3(BJ)": ["reacts too slowly to stay", "reacts too slowly to stay", "reacts too slowly to stay"], "ωB97M-V": ["reacts too slowly to stay", "reacts too slowly to stay", "reacts too slowly to stay"]}}, "log10_of_the_precursor's_uptake_on_W(110)_over_that_on_Si₃N₄": {"without the inhibitor": {"r²SCAN+rVV10": [0.0, 0.0, 0.1], "rev-vdW-DF2": [0.0, 0.0, 0.4], "optB88-vdW": [0.0, 0.0, 0.1], "spread": [0.0, 0.0, 0.3]}}, "at_400_C": {"the inhibitor": "By r²SCAN+rVV10, on W(110) the inhibitor stays unless it decomposes, and on Si₃N₄ it reacts too slowly to stay. On W(110) no rate is given for the layer's loss by heat.", "without the inhibitor": "By r²SCAN+rVV10, on W(110) the precursor binds by 4.6 eV and stays, and is assumed to be taken up at every collision, which is an upper limit, as any barrier on its way in is left out. On Si₃N₄ the precursor is taken up by reacting (N–H* + TaCl₅ → N–TaCl₄* + HCl), at about 10^4 s⁻¹. Its calculated uptake is within tenfold on the two by all 3 methods. It's over 1 s⁻¹ on both by all 3 methods."}}, "run_times": {"about": "Measured hours of all the calculations that this pair draws on, most of which other records share. A card is a GPU.", "programs": ["dft", "dft", "PET-MAD-S 1.6.0", "simple-dftd3 1.7"], "r²SCAN+rVV10": {"core_hours": 830.67}, "rev-vdW-DF2": {"core_hours": 110.32}, "optB88-vdW": {"core_hours": 132.42}, "HSE06-D3(BJ)": {"core_hours": 4.52, "card_hours": 0.05}, "ωB97M-V": {"core_hours": 18.42, "card_hours": 0.08}, "searches, and other runs": {"core_hours": 337.8, "card_hours": 0.21}}}